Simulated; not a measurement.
{"formula": "Bi2ZnF12", "space_group": "P-1", "property": "large polarons", "method": {"name": "r²SCAN+rVV10, by Fröhlich's model and Feynman's solution of it, from the band masses, the Born charges and the vibrations at Γ, with the response to a field in r²SCAN", "program": "dft", "known_error": "In our tests on six simple semiconductors and halides, the electrons' coupling lay within 20% of the value that follows from measurements in five (listed by Devreese, arXiv:cond-mat/0004497) and was half of it in CuCl (whose measured phonon we took from memory), and holes, edges of d or f bands and compounds of Pb, Bi or Po weren't tested."}, "notes": ["Spin–orbit coupling is left out. Where an edge is made of the levels of Bi, other than s levels, it can change that carrier's mass severalfold, and the other values change with the mass.", "Masses are in electron masses, at the polar phonons' energy from each band edge, and α is the Fröhlich coupling. The model leaves out short-range forces, which can trap a carrier whatever its α.", "Here k is in the reciprocal vectors of the cell that is given.", "The remaining notes are on the crystal's structure and ground state.", "The gap of a halide in r²SCAN+rVV10 is typically 25 to 35% too narrow, by our tests."], "caution": "Some of these results are doubtful; see the notes after them.", "values": {"electron_frohlich_coupling": 3.89, "electron_polaron_binding_meV": 150, "electron_polaron_mass_m_e": 1.9, "hole_frohlich_coupling": null, "hole_polaron_binding_meV": null, "hole_polaron_mass_m_e": null, "mean_longitudinal_polar_phonon_meV": 37}, "structure": {"cell": {"a": 4.99, "b": 5.457, "c": 8.587, "alpha": 74.2, "beta": 89.67, "gamma": 63.41}, "sites": [["Bi", "2i", 0.2636, 0.518, 0.7262], ["Zn", "1a", 0, 0, 0], ["F", "2i", 0.0074, 0.2577, 0.127], ["F", "2i", 0.0521, 0.2469, 0.4632], ["F", "2i", 0.0594, 0.2593, 0.8004], ["F", "2i", 0.4497, 0.7513, 0.0583], ["F", "2i", 0.4444, 0.7496, 0.38], ["F", "2i", 0.4662, 0.7589, 0.7134]], "relaxed_in": "r²SCAN+rVV10", "starting_structure": "a guess, made by putting other elements into another crystal's structure, and relaxing or resizing it with learned potentials"}, "ground_state": {"method": "r²SCAN+rVV10", "program": "dft", "energy_above_hull_meV_per_atom": 0, "magnetic_order": "none"}, "notes_on_the_results": {"notes": ["ε∞ is 2.68 and ε₀ is 6.50, and 1/ε∞ − 1/ε₀, as a mean over directions, is 0.220. The longitudinal polar modes that screen most lie between 22 and 76 meV. One mean stands for them only roughly.", "Electrons, at Γ: the conductivity mass is 0.79, and α uses ⟨√m⟩² = 0.79. Summed over the polar modes, α is 3.89, and with a mean phonon of 37 meV the length √(ħ/2mω) is 11.5 Å. The polaron is bound by 150 meV, and its mass is 1.9.", "Holes, at the zone-boundary point k = (0, 0, 0.5): the conductivity mass is 11, and α uses ⟨√m⟩² = 18. Summed over the polar modes, α is 18.75, and with a mean phonon of 36 meV the length √(ħ/2mω) is 2.4 Å. The polaron is bound by 1460 meV, and its mass is 170000. With the band's anisotropy, the coupling is taken to add to the polaron's mass as α = 30.03 would in a round band. By direction and band, the masses run from about 3.6 to 70 or more, so one mass stands for them only roughly. The polaron's binding and mass are unsure, since so strongly coupled a carrier may well trap itself and hop, which a large polaron's model doesn't describe. None of these numbers for the holes counts as a value, since in r²SCAN+rVV10 another valley at a point near k = (0.48, 0.03, −0.17), or a flat stretch of the band, lies within 0.05 eV of their edge, and the model leaves that out."]}, "run_times": {"this_property": ["r²SCAN+rVV10 finite-difference Γ-point phonons with their ground state (15 atoms, 80 k-points): 2.4 min on 16 vCPUs (AMD EPYC).", "r²SCAN DFPT permittivity and Born charges with their ground state (15 atoms, 80 k-points, further k-points of its own for the field's response): 25 s on 16 vCPUs (AMD EPYC).", "r²SCAN+rVV10 single point with band energies, 5 runs (15 atoms, 48 k-points): from 7 s (bands at 66 k-points) to 11 s (bands at 189 k-points) on 16 vCPUs (AMD EPYC), summing to 44 s.", "Together these used 57 vCPU-minutes."]}}